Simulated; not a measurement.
{"material": "amorphous Si₇₆Mg₂₄ oxide", "nominal_atomic_percent": {"Mg": 8.7, "O": 63.77, "Si": 27.54}, "how_its_cells_were_made": "The learned potential PET-MAD-S 1.6 cooled 6 melts of about 101 atoms (starting temperature 4000 to 4500 K) at 88 to 99 K/ps, with its pressure corrected to DFT's, to 45% of their starting temperature, and then to 300 K in a few ps. VASP, in r²SCAN+rVV10 without spin, then relaxed each glass's atoms and volume at 0 K. Springs kept the hot anions from pairing. So fast a quench leaves more disorder than a real glass has, and the composition may really crystallise or unmix.", "cell": "Number 4 of 6. One cell's values scatter about the glass's.", "atoms_in_the_cell": {"Mg": 8, "O": 64, "Si": 28}, "structure": {"method": "A learned potential's quench, last relaxed in r²SCAN+rVV10 by our DFT code.", "cubic_cell_side_angstrom": 11.35, "positions_angstrom": {"Mg": [[2.18, 5.16, 6.19], [6.68, 6.54, 10.85], [3.55, 8.47, 10.41], [7.54, 6.98, 7.97], [4.96, 5.95, 5.79], [5.81, 7.29, 2.37], [0.51, 7.4, 1.01], [8.68, 9.32, 6.91]], "O": [[7.83, 11.19, 2.61], [11.21, 7.86, 5.39], [7.19, 8.04, 9.69], [4.25, 2.09, 3.63], [0.71, 5.56, 2.12], [10.11, 4.2, 1.27], [6.44, 10.3, 11.05], [1.3, 10.1, 1.3], [10.34, 2.46, 8.43], [6.52, 5.54, 6.82], [5.64, 7.36, 4.41], [8.29, 1.18, 7.35], [4.91, 6.97, 0.53], [5.96, 9.43, 2.11], [10.15, 5.55, 6.04], [9.22, 0.46, 9.69], [0.4, 0.96, 5.96], [0.51, 8.34, 2.89], [9.27, 1.79, 1.8], [8.18, 3.77, 7.85], [4.24, 1.18, 9.03], [9.53, 6.22, 2.89], [2.25, 0.08, 10.51], [3.2, 5.02, 11.18], [3.37, 6.49, 6.91], [4.86, 9.27, 9.27], [2.39, 8.74, 4.7], [9.99, 7.66, 0.79], [2.76, 0.77, 1.79], [6.75, 1.38, 9.49], [2.73, 11.05, 6.04], [9.96, 10.33, 5.99], [2.77, 2.19, 5.75], [6.77, 9.8, 4.55], [9.67, 2.95, 5.88], [10.28, 10.62, 2.01], [1.67, 6.28, 4.34], [11.02, 1.98, 11.13], [3.89, 4.44, 5.17], [0.83, 3.9, 6.1], [7.43, 6.74, 1.32], [0.54, 10.62, 4.03], [9.53, 7.61, 7.49], [8.36, 8.56, 2.83], [2.28, 8.87, 7.3], [2.52, 7.28, 9.38], [1.84, 1.2, 8.09], [2.53, 2.66, 10.29], [6.86, 5.41, 9.31], [7.0, 8.32, 6.61], [7.37, 10.32, 8.53], [9.83, 0.81, 4.11], [5.1, 3.24, 10.43], [5.3, 0.65, 1.54], [3.88, 10.03, 0.58], [2.37, 7.51, 0.58], [5.64, 3.26, 7.95], [0.85, 6.6, 7.38], [3.92, 2.99, 1.27], [10.72, 4.11, 3.87], [4.61, 9.26, 5.96], [3.36, 5.83, 2.34], [2.17, 3.72, 3.49], [8.87, 2.89, 10.7]], "Si": [[4.11, 1.63, 2.09], [9.82, 2.76, 0.66], [9.95, 1.91, 9.88], [6.74, 4.49, 8.0], [7.88, 0.49, 8.77], [6.39, 9.42, 9.6], [2.68, 1.27, 9.45], [2.03, 5.27, 3.08], [10.73, 6.92, 6.67], [5.44, 2.26, 9.19], [2.32, 7.32, 7.83], [3.66, 3.49, 11.11], [3.03, 9.48, 6.02], [8.86, 7.32, 1.84], [3.31, 3.09, 4.54], [1.09, 7.85, 4.38], [7.31, 9.75, 3.05], [10.53, 5.01, 2.59], [2.51, 10.97, 0.7], [10.8, 11.31, 5.12], [0.3, 9.98, 2.58], [3.43, 6.33, 0.76], [6.0, 8.63, 5.4], [5.44, 10.49, 0.93], [9.33, 0.44, 2.64], [10.74, 4.12, 5.52], [9.12, 2.59, 7.32], [1.92, 1.03, 6.47]]}}, "density": {"method": "The volume that VASP's r²SCAN+rVV10 gave after the learned potential's quench.", "known_error": "It was 4% from the measured density (root mean square) in 45 oxide glasses and dense films.", "g_per_cm3": 2.28}, "thermal_conductivity": {"method": "Calculated by the harmonic theory of Allen and Feldman, in r²SCAN+rVV10 without spin, by our plane-wave PAW DFT code. That relaxed the cell's atoms again at its volume, to 0.003 eV/Å, and found its force constants by perturbation theory, at 500 eV and Γ. They were interpolated to 4×4×4 wavevectors, with the long-ranged forces of the Born charges. A mode's diffusivity sums its couplings to the others by the heat flux, and we gave that sum's delta function a Gaussian's standard deviation of 1.5 meV, which is four spacings of the lower half of the modes. The modes have Bose–Einstein statistics, and the structure is frozen at every temperature. Anharmonicity, the long free paths of sound waves, any electrons' heat and a film's interfaces are left out.", "known_error": "It usually reads low, and it failed its check on films. For about 55 bulk oxide glasses at room temperature, it gave a median 0.8 of the measured value, and 0.65 to 1.1 for eight in ten. About a quarter of those were measured as diffusivities, which we multiplied by our own heat capacities. For 19 oxide and nitride films the median was 0.8 too, but that range was 0.5 to 1.6, and it predicted the changes between one laboratory's films no better than assuming none. In–Zn and In–Ga–Zn oxides read 0.45 to 0.75, and no oxide of Hf or Zr could be checked. Other temperatures are nearly unchecked, and the cold values can be much lower still, as Si₃N₄'s was at 100 K.", "at_300_k_w_per_m_k": 0.827, "along_x_y_and_z_at_300_k_w_per_m_k": [0.811, 0.914, 0.757], "by_temperature_w_per_m_k": {"100 K": 0.412, "150 K": 0.575, "200 K": 0.687, "250 K": 0.768, "300 K": 0.827, "400 K": 0.909, "500 K": 0.959, "600 K": 0.993}}, "dielectric_response": {"method": "Perturbation theory in r²SCAN+rVV10 by our DFT code, on a shifted 2×2×2 mesh, with the ions' part from the harmonic modes at Γ. One soft mode can dominate that part in a cell.", "known_error": "These weren't themselves checked against measurements. In 356 oxide cells both constants were a median 2% above those of a method in VASP, whose static constant erred by about 25% against measured oxides. That one was 1.6 to 1.8 times too high for five of nine films with much La or Zr, and only 0.4 to 0.6 of the four highest measured constants, those of Nb₂O₅, SrTa₂O₆, LaLuO₃ and a bismuth borate.", "electronic_dielectric_constant": 2.21, "static_dielectric_constant": 4.38, "mean_born_charges_e": {"Mg": 1.97, "O": -1.6, "Si": 3.09}}, "run_times": ["r²SCAN+rVV10 relaxation, perturbation theory with a field and Allen–Feldman sums in our DFT code (100 atoms): 411 s on 16 vCPUs (AMD EPYC)."]}